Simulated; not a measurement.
{"formula": "Hf2ZrPt4Sb4", "space_group": "I-42m", "property": "point defect", "of": {"defect": "interstitial H"}, "method": {"name": "HSE06 supercell at one k-point, with the atoms held where r²SCAN left them after a search in PBEsol, and corrected for its size", "program": "VASP 6.6.1, with our DFT code for the band gap and the permittivities, and pydefect 0.10.1 for the correction", "known_error": "Hydrogen's levels were 0.09 eV from measured ones on average in eight semiconductors."}, "notes": ["Charges from +1 to −1 were calculated, in a supercell of 55 atoms whose images lie 11.8 Å apart. There, at one mean-value k-point, away from Γ, VASP relaxed 15 defect structures with PBEsol, and then, with r²SCAN, the best at each charge that the defect held. A relaxation stops, often at its first step in the second functional, once it is predicted to gain under 4 meV more in the first or 8 meV in the second, and that gain is counted. One that runs out of steps may have up to 50 meV left. The size correction (after Kumagai and Oba) uses a static permittivity of 17.8 to 18.4 by axis.", "Only its likeliest places were calculated, so a lower one may have been missed. Only the nearest neighbours are listed, so longer bonds may be left out.", "The remaining notes are on the crystal's structure and ground state.", "The gap in r²SCAN is typically 20 to 30% too narrow, by our tests.", "With spin–orbit coupling a gap in r²SCAN is usually too narrow, so it needn't be nearer the real one than the gap without."], "values": {"host_band_gap_eV": 1.47, "stable_charges": [1, -1], "transition_levels": [{"charges": "+1/-1", "above_valence_band_eV": 0.99, "below_conduction_band_eV": 0.47}]}, "structure": {"cell": {"a": 6.371, "c": 12.482}, "sites": [["Hf", "4d", 0, 0.5, 0.25], ["Zr", "2a", 0, 0, 0], ["Pt", "8i", 0.2358, 0.2358, 0.1321], ["Sb", "4c", 0, 0.5, 0], ["Sb", "4e", 0, 0, 0.2662]], "relaxed_in": "r²SCAN", "starting_structure": "a calculated one from the Open Quantum Materials Database"}, "ground_state": {"method": "r²SCAN", "program": "our DFT code", "energy_above_hull_meV_per_atom": 0, "magnetic_order": "none"}, "notes_on_the_results": {"notes": ["VASP then ran HSE06 on three of the defect's structures and on the perfect cell, with the atoms held. Those are the states that were stable in r²SCAN or might become so, and the hybrid hasn't tested any other charge. The valence-band top is the perfect cell's highest level, moved by r²SCAN's step from its k-point to the true top, and the gap of 1.5 eV is HSE06's by our DFT code. These values leave out spin–orbit coupling, which narrows the ground state's gap by 0.15 eV.", "As the Fermi level rises through the gap, the defect's charge goes from +1 to −1. (+1/−1) lies 0.99 eV above the valence-band top and 0.47 eV below the conduction-band bottom. It takes more than one electron at once (negative U), and there the charge 0 lies 0.44 eV higher by a hydrogen-like estimate.", "Counting from the valence-band top, the study from r²SCAN's energies, in the same gap, has (+1/−1) at 0.98 eV.", "At a charge of +1, it has 1 Pt at 1.61 Å. At a charge of −1, it has 1 Hf at 1.91 Å."]}, "run_times": {"this_property": ["Our DFT code, r²SCAN single point (11 atoms, 36 k-points): 18 s on 4 vCPUs (Intel Xeon).", "Our DFT code, HSE06 single point with band energies (11 atoms, 75 k-points, bands at 5 k-points): 4.5 min on 16 vCPUs (Intel Xeon).", "Our DFT code, r²SCAN single point with band energies (11 atoms, 75 k-points, bands at 4 k-points): 11 s on 4 vCPUs (Intel Xeon).", "Our DFT code, r²SCAN DFPT Γ-point phonons, permittivity and Born charges with their ground state (11 atoms, 75 k-points, further k-points of its own for the field's response): 86 s on 16 vCPUs (AMD EPYC).", "pydefect, finite-size charge corrections, 17 runs: 2 to 3 s each on 4 vCPUs (AMD EPYC), summing to 37 s.", "Its runs, timed or not, include those on the perfect crystal, and the semilocal search for the defect's structures."]}}